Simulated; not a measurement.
{"material": "Tl(0001) on Mo₂C(111) (ζ-Fe₂N structure)", "family": "metal films on conducting carbides and nitrides", "design": {"metal": "Tl(0001)", "substrate": "Mo2C(111)"}, "interface": "Tl(0001) on Mo₂C(111) (ζ-Fe₂N structure)", "metal_structure": "hcp", "model": "A clean film on a clean face, at 0 K. It is strained to a common cell with at least six of its atoms to a layer, and never to a smaller one or a multiple of that, even where the two lattices match, so it usually meets the face at many different sites. The work of adhesion is the work to part them, or twice the metal's surface energy if that is less. The contact angle follows from it by the Young–Dupré equation.", "method": "r²SCAN+rVV10 with PAW at 450 eV, in the DFT code. The learned potential PET-MAD searched for the face's reconstruction and the film's placing, and DFT relaxed the lowest that it found, with the ceramic's lower half held and the film's outer layers rigid. There is no dipole correction. Each material's crystal and surface energy, and an insulator's band edges, were calculated once beforehand, and aren't among this design's timed runs.", "check_against_measurements": {"summary": "The work of adhesion was compared with published wetting, mostly read at second hand (Samsonov 1980, Xiao 1996, Nicholas 1998, Frage 2002, and others). Nearly all is of liquid drops, whose works were divided by 0.78, the median ratio of the liquids' measured tensions to the calculated surface energies. Only six pairs on these crystals were scored, too few for a verdict. Changes between Ag, Cu, Co and Ni on TiN were 0.89 J/m² off, against 1.68 for predicting none. The one change of substrate was 2.7 J/m² off, against a single doubtful angle for Co on ZrN, so the least change is supported only for a change of metal. On TiN and TiC, Ag, Cu, Co and Sn came out 0.5 to 1.2 J/m² too high. Pairs that reacted in the laboratory or were disputed were left out, though some are allowed here, such as Co on TiC. The angle was not scored, and the height is unchecked. Those six are all on the rock salt structure. Two that were found later, Cu on Mo₂C and Ag on Ti₂SnC, were missed by 0.1 and 0.2 J/m². The second was calculated to wet fully, so its value is just twice silver's surface energy. The other structures are unchecked, as are films of Sb, Bi and compounds.", "properties": {"work of adhesion": {"bar": "missed, with an error in a change of 1.30 J/m² where at most 0.45 was allowed, on 4 independent changes where 8 were needed", "least_change_taken_as_resolved": "1.5 J/m²"}}}, "work_of_adhesion_J_per_m2": 0.94, "work_to_part_J_per_m2": 1.96, "work_to_part_before_sides_relax_J_per_m2": 2.23, "work_to_part_by_PET_MAD_J_per_m2": 1.46, "given_back_as_sides_relax_J_per_m2": {"film": 0.15, "ceramic": 0.12}, "contact_angle_degrees": 0, "metal_surface_energy_J_per_m2": 0.47, "ceramic_surface_energy_mean_of_both_faces_J_per_m2": 3.09, "first_layer_above_highest_ceramic_atom_angstrom": 1.66, "first_layer_to_nearest_ceramic_atom": {"Tl–Mo": {"least_angstrom": 2.76, "mean_angstrom": 2.95, "film_atoms": 14, "film_atoms_near_the_least": 11, "near_means_within_angstrom": 0.35}, "Tl–C": {"least_angstrom": 2.71, "mean_angstrom": 3.2, "film_atoms": 14, "film_atoms_near_the_least": 5, "near_means_within_angstrom": 0.35}}, "in_the_top_angstrom_of_a_cell_of_the_bare_face": "3 Mo and 2 C", "area_angstrom2": 146.9, "film_principal_strains": [0.0173, -0.0213], "angle_as_laid_between_film_shortest_in_plane_bond_and_face_shortest_repeat_degrees": 0.0, "k_mesh": [4, 1, 1], "crystals": ["Mo₂C is indexed in Pbcn, with a = 4.718 Å, b = 6.040 Å, c = 5.197 Å, as DFT relaxed it. It started from the Materials Project's entry mp-1552, which PET-MAD relaxed first."], "structure_relaxed_by_PET_MAD": {"cell_angstrom": [[7.02, 0.0, 0.0], [-2.495, 20.932, 0.0], [0.0, 0.0, 29.795]], "elements": ["Mo", "Mo", "Mo", "Mo", "Mo", "Mo", "Mo", "Mo", "Mo", "C", "C", "C", "C", "C", "C", "Mo", "Mo", "Mo", "Mo", "Mo", "Mo", "C", "C", "C", "C", "C", "C", "Mo", "Mo", "Mo", "Mo", "Mo", "Mo", "Mo", "Mo", "Mo", "Mo", "Mo", "Mo", "Mo", "Mo", "Mo", "Mo", "Mo", "Mo", "C", "C", "C", "C", "C", "C", "Mo", "Mo", "Mo", "Mo", "Mo", "Mo", "C", "C", "C", "C", "C", "C", "Mo", "Mo", "Mo", "Mo", "Mo", "Mo", "Mo", "Mo", "Mo", "Mo", "Mo", "Mo", "Mo", "Mo", "Mo", "Mo", "Mo", "Mo", "C", "C", "C", "C", "C", "C", "Mo", "Mo", "Mo", "Mo", "Mo", "Mo", "C", "C", "C", "C", "C", "C", "Mo", "Mo", "Mo", "Mo", "Mo", "Mo", "Mo", "Mo", "Mo", "Tl", "Tl", "Tl", "Tl", "Tl", "Tl", "Tl", "Tl", "Tl", "Tl", "Tl", "Tl", "Tl", "Tl", "Tl", "Tl", "Tl", "Tl", "Tl", "Tl", "Tl", "Tl", "Tl", "Tl", "Tl", "Tl", "Tl", "Tl", "Tl", "Tl", "Tl", "Tl", "Tl", "Tl", "Tl", "Tl", "Tl", "Tl", "Tl", "Tl", "Tl", "Tl", "Tl", "Tl", "Tl", "Tl", "Tl", "Tl", "Tl", "Tl", "Tl", "Tl", "Tl", "Tl", "Tl", "Tl"], "positions_angstrom": [[2.748, 0.836, 5.5], [-0.423, 7.814, 5.5], [3.425, 14.791, 5.5], [5.554, 0.463, 6.064], [2.382, 7.441, 6.064], [-0.789, 14.418, 6.064], [4.606, 5.487, 6.278], [1.435, 12.465, 6.278], [-1.736, 19.442, 6.278], [4.188, 2.102, 6.064], [1.017, 9.079, 6.064], [4.865, 16.057, 6.064], [2.575, 5.328, 6.086], [-0.597, 12.306, 6.086], [3.252, 19.284, 6.086], [0.549, 5.262, 6.608], [4.397, 12.239, 6.608], [1.226, 19.217, 6.608], [2.688, 3.382, 6.91], [-0.484, 10.36, 6.91], [3.365, 17.337, 6.91], [0.608, 3.217, 6.891], [4.456, 10.195, 6.891], [1.284, 17.172, 6.891], [6.092, 6.743, 7.039], [2.92, 13.72, 7.039], [-0.251, 20.698, 7.039], [5.583, 3.144, 7.264], [2.412, 10.121, 7.264], [-0.76, 17.099, 7.264], [0.728, 1.204, 7.472], [4.576, 8.181, 7.472], [1.404, 15.158, 7.472], [3.727, 0.91, 8.03], [0.555, 7.887, 8.03], [4.404, 14.865, 8.03], [2.688, 6.031, 8.271], [-0.483, 13.009, 8.271], [3.365, 19.986, 8.271], [5.586, 5.739, 8.809], [2.415, 12.717, 8.809], [-0.756, 19.694, 8.809], [0.778, 3.809, 9.06], [4.626, 10.786, 9.06], [1.455, 17.764, 9.06], [0.285, 0.193, 9.286], [4.134, 7.17, 9.286], [0.962, 14.148, 9.286], [5.719, 3.682, 9.286], [2.548, 10.659, 9.286], [-0.624, 17.637, 9.286], [3.641, 3.549, 9.51], [0.47, 10.526, 9.51], [4.318, 17.504, 9.51], [5.886, 1.662, 9.87], [2.716, 8.639, 9.877], [-0.449, 15.621, 9.888], [3.805, 1.512, 10.07], [0.635, 8.494, 10.076], [4.491, 15.472, 10.077], [2.193, 4.978, 10.072], [-0.981, 11.949, 10.079], [2.868, 18.934, 10.08], [1.726, 1.386, 10.274], [5.578, 8.361, 10.275], [2.41, 15.341, 10.261], [0.764, 6.439, 10.563], [4.614, 13.416, 10.564], [1.433, 20.391, 10.569], [3.646, 6.137, 11.044], [0.472, 13.109, 11.044], [4.32, 20.099, 11.057], [5.84, 4.304, 11.304], [2.656, 11.262, 11.31], [-0.52, 18.261, 11.32], [1.808, 3.954, 11.886], [5.655, 10.931, 11.902], [2.478, 17.918, 11.897], [3.963, 2.03, 12.098], [0.79, 9.004, 12.108], [4.641, 15.975, 12.107], [0.304, 5.393, 12.355], [4.136, 12.36, 12.336], [0.973, 19.35, 12.37], [1.912, 1.943, 12.399], [5.759, 8.917, 12.406], [2.58, 15.882, 12.348], [-0.161, 1.806, 12.483], [3.69, 8.78, 12.491], [0.504, 15.747, 12.495], [5.82, 6.879, 12.744], [2.646, 13.852, 12.738], [-0.535, 20.843, 12.745], [3.806, 6.801, 13.163], [0.627, 13.772, 13.162], [4.461, 20.768, 13.18], [5.361, 3.172, 13.115], [2.177, 10.112, 13.143], [-0.982, 17.117, 13.142], [1.777, 6.628, 13.167], [-1.409, 13.594, 13.172], [2.432, 20.618, 13.176], [3.98, 4.714, 13.402], [0.823, 11.692, 13.419], [4.629, 18.667, 13.412], [-0.257, 4.339, 13.97], [3.545, 11.344, 13.974], [0.397, 18.317, 13.991], [1.302, 22.914, 15.316], [4.736, 22.89, 15.671], [2.783, 26.353, 16.136], [1.194, 29.235, 15.667], [6.543, 25.865, 15.754], [4.816, 29.0, 15.33], [3.36, 31.964, 15.512], [1.322, 34.91, 15.596], [6.41, 32.142, 16.345], [4.766, 35.142, 15.892], [2.914, 37.955, 16.034], [2.918, 19.803, 15.977], [6.901, 37.607, 15.11], [6.436, 20.267, 15.817], [2.005, 21.425, 18.669], [5.528, 21.328, 18.716], [3.744, 24.303, 18.678], [1.745, 27.371, 18.852], [7.24, 24.288, 18.523], [5.319, 27.3, 18.544], [3.568, 30.235, 18.38], [1.731, 33.242, 18.516], [7.024, 30.246, 18.821], [5.093, 33.356, 18.906], [3.273, 36.304, 18.834], [1.415, 39.302, 18.78], [6.855, 36.225, 18.491], [5.034, 39.249, 18.456], [1.928, 23.561, 21.536], [5.438, 23.561, 21.536], [3.577, 26.552, 21.536], [1.716, 29.542, 21.536], [7.087, 26.552, 21.536], [5.226, 29.542, 21.536], [3.366, 32.532, 21.536], [1.505, 35.523, 21.536], [6.876, 32.532, 21.536], [5.015, 35.523, 21.536], [3.154, 38.513, 21.536], [3.788, 20.571, 21.536], [6.664, 38.513, 21.536], [7.298, 20.571, 21.536], [1.998, 21.568, 24.295], [5.508, 21.568, 24.295], [3.647, 24.558, 24.295], [1.787, 27.548, 24.295], [7.157, 24.558, 24.295], [5.297, 27.548, 24.295], [3.436, 30.539, 24.295], [1.576, 33.529, 24.295], [6.946, 30.539, 24.295], [5.085, 33.529, 24.295], [3.225, 36.519, 24.295], [1.364, 39.51, 24.295], [6.735, 36.519, 24.295], [4.874, 39.51, 24.295]]}, "structure_relaxed_by_DFT": {"cell_angstrom": [[7.02, 0.0, 0.0], [-2.495, 20.932, 0.0], [0.0, 0.0, 29.795]], "elements": ["Mo", "Mo", "Mo", "Mo", "Mo", "Mo", "Mo", "Mo", "Mo", "C", "C", "C", "C", "C", "C", "Mo", "Mo", "Mo", "Mo", "Mo", "Mo", "C", "C", "C", "C", "C", "C", "Mo", "Mo", "Mo", "Mo", "Mo", "Mo", "Mo", "Mo", "Mo", "Mo", "Mo", "Mo", "Mo", "Mo", "Mo", "Mo", "Mo", "Mo", "C", "C", "C", "C", "C", "C", "Mo", "Mo", "Mo", "Mo", "Mo", "Mo", "C", "C", "C", "C", "C", "C", "Mo", "Mo", "Mo", "Mo", "Mo", "Mo", "Mo", "Mo", "Mo", "Mo", "Mo", "Mo", "Mo", "Mo", "Mo", "Mo", "Mo", "Mo", "C", "C", "C", "C", "C", "C", "Mo", "Mo", "Mo", "Mo", "Mo", "Mo", "C", "C", "C", "C", "C", "C", "Mo", "Mo", "Mo", "Mo", "Mo", "Mo", "Mo", "Mo", "Mo", "Tl", "Tl", "Tl", "Tl", "Tl", "Tl", "Tl", "Tl", "Tl", "Tl", "Tl", "Tl", "Tl", "Tl", "Tl", "Tl", "Tl", "Tl", "Tl", "Tl", "Tl", "Tl", "Tl", "Tl", "Tl", "Tl", "Tl", "Tl", "Tl", "Tl", "Tl", "Tl", "Tl", "Tl", "Tl", "Tl", "Tl", "Tl", "Tl", "Tl", "Tl", "Tl", "Tl", "Tl", "Tl", "Tl", "Tl", "Tl", "Tl", "Tl", "Tl", "Tl", "Tl", "Tl", "Tl", "Tl"], "positions_angstrom": [[2.748, 0.836, 5.5], [-0.423, 7.814, 5.5], [3.425, 14.791, 5.5], [5.554, 0.463, 6.064], [2.382, 7.441, 6.064], [-0.789, 14.418, 6.064], [4.606, 5.487, 6.278], [1.435, 12.465, 6.278], [-1.736, 19.442, 6.278], [4.188, 2.102, 6.064], [1.017, 9.079, 6.064], [4.865, 16.057, 6.064], [2.575, 5.328, 6.086], [-0.597, 12.306, 6.086], [3.252, 19.284, 6.086], [0.549, 5.262, 6.608], [4.397, 12.239, 6.608], [1.226, 19.217, 6.608], [2.688, 3.382, 6.91], [-0.484, 10.36, 6.91], [3.365, 17.337, 6.91], [0.608, 3.217, 6.891], [4.456, 10.195, 6.891], [1.284, 17.172, 6.891], [6.092, 6.743, 7.039], [2.92, 13.72, 7.039], [-0.251, 20.698, 7.039], [5.583, 3.144, 7.264], [2.412, 10.121, 7.264], [-0.76, 17.099, 7.264], [0.728, 1.204, 7.472], [4.576, 8.181, 7.472], [1.404, 15.158, 7.472], [3.727, 0.91, 8.03], [0.555, 7.887, 8.03], [4.404, 14.865, 8.03], [2.688, 6.031, 8.271], [-0.483, 13.009, 8.271], [3.365, 19.986, 8.271], [5.586, 5.739, 8.809], [2.415, 12.717, 8.809], [-0.756, 19.694, 8.809], [0.778, 3.809, 9.06], [4.626, 10.786, 9.06], [1.455, 17.764, 9.06], [0.285, 0.193, 9.286], [4.134, 7.17, 9.286], [0.962, 14.148, 9.286], [5.719, 3.682, 9.286], [2.548, 10.659, 9.286], [-0.624, 17.637, 9.286], [3.641, 3.549, 9.51], [0.47, 10.526, 9.51], [4.318, 17.504, 9.51], [5.898, 1.661, 9.871], [2.729, 8.64, 9.878], [-0.439, 15.621, 9.885], [3.816, 1.521, 10.07], [0.643, 8.498, 10.075], [4.5, 15.475, 10.074], [2.192, 4.968, 10.087], [-0.982, 11.939, 10.102], [2.864, 18.925, 10.088], [1.723, 1.388, 10.295], [5.571, 8.356, 10.303], [2.41, 15.345, 10.278], [0.746, 6.424, 10.544], [4.599, 13.402, 10.545], [1.421, 20.384, 10.548], [3.651, 6.137, 11.057], [0.486, 13.114, 11.054], [4.324, 20.093, 11.067], [5.821, 4.333, 11.295], [2.654, 11.294, 11.298], [-0.542, 18.284, 11.314], [1.778, 3.984, 11.879], [5.63, 10.97, 11.915], [2.445, 17.952, 11.889], [3.94, 2.046, 12.087], [0.768, 9.008, 12.098], [4.632, 15.999, 12.094], [0.276, 5.404, 12.36], [4.127, 12.386, 12.362], [0.932, 19.37, 12.359], [1.885, 1.957, 12.39], [5.738, 8.924, 12.392], [2.566, 15.906, 12.332], [-0.181, 1.827, 12.452], [3.67, 8.798, 12.456], [0.487, 15.774, 12.448], [5.794, 6.885, 12.761], [2.638, 13.88, 12.744], [-0.563, 20.861, 12.767], [3.777, 6.813, 13.186], [0.615, 13.802, 13.188], [4.432, 20.788, 13.198], [5.344, 3.186, 13.115], [2.158, 10.106, 13.138], [-0.996, 17.131, 13.16], [1.738, 6.663, 13.155], [-1.429, 13.667, 13.149], [2.397, 20.668, 13.143], [3.943, 4.702, 13.399], [0.818, 11.692, 13.367], [4.586, 18.66, 13.398], [-0.276, 4.336, 13.977], [3.508, 11.328, 13.968], [0.406, 18.314, 13.984], [1.374, 22.856, 15.2], [4.806, 22.914, 15.59], [2.708, 26.384, 16.071], [1.217, 29.349, 15.594], [6.551, 25.864, 15.647], [4.837, 28.919, 15.309], [3.388, 31.846, 15.321], [1.35, 34.82, 15.587], [6.323, 32.161, 16.269], [4.697, 35.172, 15.829], [2.926, 37.964, 15.963], [2.756, 19.7, 15.862], [6.938, 37.513, 14.997], [6.308, 20.26, 15.743], [2.007, 21.494, 18.539], [5.574, 21.386, 18.618], [3.698, 24.308, 18.557], [1.732, 27.42, 18.748], [7.193, 24.39, 18.474], [5.296, 27.35, 18.462], [3.562, 30.318, 18.393], [1.747, 33.266, 18.419], [7.031, 30.289, 18.711], [5.087, 33.423, 18.793], [3.248, 36.353, 18.75], [1.432, 39.412, 18.651], [6.859, 36.278, 18.382], [5.043, 39.295, 18.354], [1.961, 23.537, 21.376], [5.471, 23.537, 21.376], [3.61, 26.528, 21.376], [1.75, 29.518, 21.376], [7.12, 26.528, 21.376], [5.26, 29.518, 21.376], [3.399, 32.508, 21.376], [1.538, 35.499, 21.376], [6.909, 32.508, 21.376], [5.048, 35.499, 21.376], [3.188, 38.489, 21.376], [3.822, 20.547, 21.376], [6.698, 38.489, 21.376], [7.332, 20.547, 21.376], [2.031, 21.544, 24.134], [5.541, 21.544, 24.134], [3.681, 24.534, 24.134], [1.82, 27.524, 24.134], [7.191, 24.534, 24.134], [5.33, 27.524, 24.134], [3.47, 30.515, 24.134], [1.609, 33.505, 24.134], [6.979, 30.515, 24.134], [5.119, 33.505, 24.134], [3.258, 36.496, 24.134], [1.398, 39.486, 24.134], [6.768, 36.496, 24.134], [4.907, 39.486, 24.134]]}, "work_of_adhesion_is_capped": "The calculated work to part is larger than the metal's own work of cohesion, so the work of adhesion is the latter. The work to part is the interface's, and a margin of under about 0.1 J/m² doesn't settle which would break first.", "run_times": ["search of a film's placings with PET-MAD (164 atoms): 130 s on 16 vCPUs (AMD EPYC).", "r²SCAN+rVV10 relaxation of a slab, 5 runs (56 to 164 atoms): 37 to 285 s each on 16 vCPUs (AMD EPYC, Intel Xeon)."]}